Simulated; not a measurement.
{"formula": "Ba2CaTeO6", "space_group": "Fm-3m", "property": "Seebeck coefficient against doping and temperature", "of": {"carriers": "holes"}, "method": {"name": "Boltzmann equation at a constant relaxation time, on HSE06's bands with spin–orbit coupling, as our own script fitted them to its levels and r²SCAN's", "program": "The DFT code and BoltzTraP2 26.3.1", "known_error": "In our only tests with gaps over 1 eV in r²SCAN, on three oxides and TiCoSb, whose gaps reach 2.2 eV, it fell short of all 14 measured coefficients, typically by a third."}, "notes": ["BoltzTraP2 interpolated the bands from 236 k-points that symmetry leaves distinct, and misses further points near the edges by about 1 meV.", "Each mass is that of one parabolic band with as many holes and the same conductivity or Seebeck coefficient.", "While one sign of carrier conducts, the coefficient depends on how the relaxation time changes with energy, and not on its length. The second set of values has scattering in proportion to the density of states, which in doped crystals missed measurements by more, nearly always falling short, and sometimes had the wrong sign.", "Doping only moves the Fermi level in the static crystal's bands, which is crude at 10²¹ per cm³. Phonon drag and polarons are left out, and whether the crystal can be so doped or so heated isn't calculated.", "The remaining notes are on the crystal's structure and ground state.", "The gap in r²SCAN is typically 20 to 30% too narrow, by our tests."], "caution": "Some of these results are doubtful; see the notes after them.", "structure": {"cell": {"a": 8.41}, "sites": [["Ba", "8c", 0.25, 0.25, 0.25], ["Ca", "4a", 0, 0, 0], ["Te", "4b", 0.5, 0.5, 0.5], ["O", "24e", 0.2705, 0, 0]], "relaxed_in": "r²SCAN", "starting_structure": "a calculated one from the Open Quantum Materials Database"}, "values": {"net_doping_per_cm3": [1e+18, 1e+19, 1e+20, 1e+21], "seebeck_coefficient_microvolt_per_K": {"300 K": [752, 554, 357, 169], "600 K": [820, 622, 424, 227], "900 K": [854, 656, 457, 259]}, "seebeck_coefficient_with_scattering_by_density_of_states_microvolt_per_K": {"300 K": [688, 490, 298, 140], "600 K": [788, 590, 393, 202], "900 K": [831, 632, 434, 238]}, "conductivity_over_relaxation_time_1e18_per_ohm_m_s": {"300 K": [0.012, 0.12, 1.2, 12], "600 K": [0.011, 0.11, 1.1, 11], "900 K": [0.0097, 0.097, 0.96, 9.4]}, "fermi_level_below_the_valence_band_top_eV": {"300 K": [-0.15, -0.1, -0.03, 0.04], "600 K": [-0.37, -0.25, -0.13, 0.0], "900 K": [-0.6, -0.43, -0.25, -0.06]}, "conductivity_mass_in_electron_masses": {"300 K": [2.4, 2.4, 2.4, 2.4], "600 K": [2.6, 2.6, 2.6, 2.7], "900 K": [2.9, 2.9, 2.9, 3.0]}, "seebeck_mass_in_electron_masses": {"300 K": [7.4, 7.4, 7.4, 7.3], "600 K": [6.3, 6.3, 6.3, 6.0], "900 K": [5.4, 5.4, 5.4, 5.2]}, "highest_power_factor_over_relaxation_time_1e10_W_per_m_K2_s": {"300 K": 33, "600 K": 55, "900 K": 63}, "doping_at_that_power_factor_per_cm3": {"300 K": 1e+21, "600 K": 1e+21, "900 K": 1e+21}, "seebeck_coefficient_at_that_power_factor_microvolt_per_K": {"300 K": 169, "600 K": 227, "900 K": 259}, "gap_of_these_bands_eV": 5.22}, "ground_state": {"method": "r²SCAN", "program": "dft", "energy_above_hull_meV_per_atom": 0, "magnetic_order": "none"}, "notes_on_the_results": {"notes": ["The bands are r²SCAN's, corrected by a fit to HSE06's own levels at 57 k-points. Near the edges the fit misses a point that is left out of it by about 1 meV, on average.", "The bands have a gap of 5.22 eV, against a gap of 4.18 eV in r²SCAN with spin–orbit coupling.", "Within 0.3 eV of their top, the valence bands have maxima at Γ (one valley, shared by 2 bands) and at Γ (one valley, 0.02 eV lower).", "The highest power factor is sought among the dopings of 10¹⁷ to 10²¹ per cm³ that give the coefficient the carriers' own sign, and leave the Fermi level within 0.5 eV of the gap. At 300, 600 and 900 K it is still rising at one of those limits.", "The remaining notes are on the crystal's structure and ground state.", "The crystal's relaxation began in space group C2/m with 10 atoms in the primitive cell, and ended within 0.03 Å of the higher symmetry of space group Fm-3m."]}, "run_times": {"this_property": ["r²SCAN+SOC single point with band energies, 6 runs (10 atoms, 4×4×4 k-mesh): from 10 s (bands at 10 k-points) to 50 s (bands at 155 k-points) on 16 vCPUs (Intel Xeon), summing to 1.9 min.", "Gaussian-process model of a hybrid's correction to the bands, 3 runs: 1 to 2 s each on 4 vCPUs (AMD EPYC), summing to 5 s.", "HSE06+SOC single point with band energies, 2 runs (10 atoms, 3×3×3 k-mesh, light settings): 87 s (bands at 20 k-points) and 2.6 min (bands at 27 k-points) on 16 vCPUs (Intel Xeon).", "BoltzTraP2, band interpolation and Boltzmann transport (10 atoms, 12 bands, 236 irreducible k-points): 10 s on 4 vCPUs (AMD EPYC).", "BoltzTraP2, band interpolation and search for valleys (10 atoms, 12 bands, 236 irreducible k-points): 5 s on 4 vCPUs (AMD EPYC).", "Together these used 98 vCPU-minutes."]}}